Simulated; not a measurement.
{"formula": "Fe3In2S2", "space_group": "R-3m", "property": "electric field gradients and quadrupole couplings", "method": {"name": "r²SCAN", "program": "dft", "known_error": "In our tests on 74 crystals, none a known magnet or with a U, 83 quadrupole couplings lay typically 10% from the measured ones, but small ones can be far off, and in four salts with nearly degenerate d orbitals Fe's Mössbauer splittings were mostly 1.6 to 3 times too large."}, "notes": ["The gradients are for atoms at rest. Vzz is the tensor's principal value of largest size. A coupling is the size of eQVzz/h, for the isotope's tabulated quadrupole moment Q (Stone, IAEA, INDC(NDS)-0833, 2021). A site's number counts its element's sites in the structure's order.", "Spin–orbit coupling is left out, which can move the gradients at and beside In. In our tests it moved some heavy elements' by next to nothing, and Bi's in Bi₂Se₃ by over half.", "The gradients are those of the magnetic state, whose order, uneven filling of the orbitals or slight distortion can give a site a gradient or an asymmetry that the structure's symmetry forbids. Where it makes a site's atoms differ, the largest is given. An NQR line leaves out the hyperfine field of that order, which would split it.", "The remaining notes are on the crystal's structure and ground state.", "r²SCAN can give a metal moments that are too large, or that the real one lacks, and can choose the wrong order.", "r²SCAN puts the magnetic metals Cr, Fe and Co too low in energy beside many of their compounds, so this crystal's energy above the hull may be too high."], "caution": "Some of these results are doubtful; see the notes after them.", "structure": {"cell": {"a": 5.392, "c": 14.25}, "sites": [["Fe", "9d", 0.5, 0, 0.5], ["In", "3a", 0, 0, 0], ["In", "3b", 0, 0, 0.5], ["S", "6c", 0, 0, 0.2799]], "relaxed_in": "r²SCAN", "starting_structure": "a calculated one from the Alexandria database"}, "values": {"sites": {"Fe": {"Vzz_1e21_V_per_m2": -3.53, "asymmetry": 0.34}, "In1": {"Vzz_1e21_V_per_m2": -25.9, "asymmetry": 0.0, "Vzz_axis": "along c", "isotope": "115In", "quadrupole_coupling_size_MHz": 483, "highest_NQR_line_MHz": 80.5}, "In2": {"Vzz_1e21_V_per_m2": 32.5, "asymmetry": 0.0, "Vzz_axis": "along c", "isotope": "115In", "quadrupole_coupling_size_MHz": 607, "highest_NQR_line_MHz": 101}, "S": {"Vzz_1e21_V_per_m2": -1.65, "asymmetry": 0.0, "isotope": "33S", "quadrupole_coupling_size_MHz": 2.76, "highest_NQR_line_MHz": 1.38}}}, "ground_state": {"method": "r²SCAN", "program": "dft", "energy_above_hull_meV_per_atom": 145, "magnetic_order": "ferromagnetic"}, "notes_on_the_results": {"notes": ["By Löwdin's projections, In1's p orbital along the axis of Vzz holds 0.92 electrons, and the two across it 0.52 each on average; In2's p orbital along the axis of Vzz holds 0.44 electrons, and the two across it 0.86 each on average. These counts move charge from anions to cations, so they compare only between sites with like neighbours, and to about 0.03 electron. In our tests such counts followed large changes of a gradient, but not always those of about 10%.", "At Fe and S, a coarser mesh of k-points may change the gradient by up to a quarter, or by 0.04 × 10²¹ V/m² where it is small."]}, "run_times": {"this_property": ["r²SCAN single point with electric field gradients, 2 runs (7 atoms, spin-polarised): 29 s (12×12×12 k-mesh) and 57 s (15×15×15 k-mesh) on 16 vCPUs (AMD EPYC).", "r²SCAN single point (7 atoms, 800 k-points, spin-polarised): 55 s on 4 vCPUs (AMD EPYC).", "Together these used 27 vCPU-minutes."]}}